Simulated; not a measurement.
{"film": "CoSi2", "face": "CoSi₂(110)", "precursor": "Co(EtCp)2", "co_reactants": ["SiHCl3", "H2"], "abbreviations": {"EtCpH": "1-ethylcyclopentadiene, C7H10", "EtCp": "ethylcyclopentadienyl, C7H9"}, "about": "A calculated cycle of thermal atomic layer deposition (ALD), in growth on one face of the film itself, so it says nothing of nucleation on another material. Its values are calculated, and use a measurement only where they say so. The precursor and the process may never have been tried, and volatility wasn't calculated. * marks an adsorbed species, (g) a gas and (s) a solid. Formulas show which atoms are joined, and no multiple bonds.", "caveat": "In rev-vdW-DF2's tests of this slab with Cl, CO and an adatom, a finer k-mesh than the energies' moved an energy of adsorption by up to 0.03 eV (1.8%), a wider cell (where the site was the same) by 0.02 eV (1.3%), and more held layers by 0.03 eV (1.8%), where the percentages are of those energies' mean size.", "series": ["Thermal ALD on CoSi₂(110) with SiHCl3 and then H2, in which the metal's precursor changes", "Thermal ALD on CoSi₂(110) from Co(EtCp)2, in which the co-reactant changes", "Thermal ALD from Co(EtCp)2 and SiHCl3 and then H2, in which the film or its face changes"], "conditions": "Co(EtCp)2 at 10 Pa for 2 s, then SiHCl3 at 100 Pa for 10 s, then H2 at 100 Pa for 10 s, each followed by 5 s in vacuum.", "method": {"slab": "The slab was cut from the crystal at rev-vdW-DF2's lattice (a = 5.349 Å), and is 7.6 Å thick, with its lowest 60% of atoms held and Co and Si outermost. In rev-vdW-DF2 its surface energy is 16% above that of the lowest face that was tried, (111), at chemical potentials midway between those of the film's equilibria with its two neighbouring solids.", "dft": "Plane-wave PAW DFT in our DFT code. Each adsorbed fragment and each step was calculated alone on a slab about 11 to 14 Å wide. Learned potentials proposed poses and paths, and rev-vdW-DF2 gave the structures and the adsorbates' harmonic vibrations. r²SCAN+rVV10, optB88-vdW and RPBE are single points on those. optB88-vdW is close kin to rev-vdW-DF2, so their agreement shows little. RPBE has no dispersion, and can leave a molecule unbound on those structures, which acts as a false barrier to its landing, so its kinetics means little for bulky precursors.", "network": "The steps were listed by rule: the loss of each ligand, the scissions of small fragments, chosen transfers of H and of ligands, and the ways to volatile products. A step outside that list may be faster. A metal complex or silane that any of our cycles doses is taken only in the pose in which it lands, even where a step makes it on the face. Some have a form that is lower by 0.2 to about 2 eV, so such a step can be far too slow. A larger ligand breaks down only by the one or two routes that a rough search with the learned potential PET-MAD found easiest, and takes H in one order. That choice matters: for one Ru precursor, adding other cycles' carbon fragments cut the growth 7 to 600 times, and the precursor's own deposition thousands of times.", "rates": "Harmonic transition-state theory, on the adsorbates' own modes less a saddle's lowest, with those under 50 cm⁻¹ raised to that, and ideal gases with their full entropy. There's no tunnelling, and equivalent paths count once. Diffusion and a molecule's landing in its adsorbed state are assumed to have no barrier. An atom joins or leaves a solid, with no barrier, as a bare adatom. On a flat face a lone one usually lies well above the solid, so the last ligand may leave more easily at a real step or island. A metal atom can also do so with one of the face's O, as at a kink, and in a further run with one halogen. Either can give etching, which may or may not be real. Where DFT's layers of a compound film's own elements, or of Al or Zn, gather into islands, atoms also pass straight between those and the solids, which can speed etching as well as growth, though a step's values are a lone adatom's. Other atoms first have to leave theirs.", "simulation": "Our own mean-field rate equations, with 15 sites a nm² and nothing fitted to measurements, ran from the clean face for up to 100 cycles. Residues can go on building up for thousands, so even a growth that isn't marked as still changing may later fall, or stop. By-products never return, one with a metal, Si or B but no C or H leaves no faster than its vapour pressure in that functional allows (where it isn't also a reactant, and the calculated solids and 100 Pa of O2 can make it up; RPBE's is often many powers of ten above the others', and can give false etching), and the face keeps its structure. In a cycle, residues stay on top and block the face, and a solid that their chemical potentials favour is only noted. The precursor was also run by itself, on the steps that all its cycles on this face share, and once more with its metal's carbides, nitrides, oxides and phosphides free to grow and one atomic layer of the film within reach. Any carbon of its own can also become graphite, with no barrier, in a third such run, and in no other. In those three its own O, and its N except on a nitride, are crowded as its other fragments are. No other solid has a surface of its own, so the model can miss the growth of an oxide that ends a real window. The cycles ended sooner only where they repeated exactly, or were very slow to integrate. Any others are marked as still changing if their deposit varied by over 5% plus 0.005 atoms a nm² in the last 30, unless they swing. A swing's mean can depend on the time steps. The metal and each calculated compound of the film's two elements can grow, with no barrier to nucleation or to mixing, though a bare metal atom reaches a compound only through its pure solid, and one atomic layer of the earlier film can react in each cycle, or in the whole of a reactant's run by itself. Many windows rest on that depth. Si or B that nothing takes up stays adsorbed, so its dose limits itself by assumption. Bare foreign adatoms that are under 1e-20 a site name no solid, unless the face also holds islands of them, or bare carbon chains.", "crowding": "A fragment's binding weakens as in DFT's layers of it, or of one with the same two or more atoms other than H, and steeply beyond the densest, which a small cell can make too sharp for a large ligand. Any other, and NH3, is raised by the layer's spreading pressure times its van der Waals footprint, and if it's volatile by at most its binding. Any attraction in DFT's layers is left out, unless single atoms gather into islands. A gas with a calculated vapour pressure counts as volatile above 1e-4 Pa, a sharp switch that can itself start or stop the growth. Only this cycle's own layers lend their curves, so another cycle on this face may crowd the same fragment differently. A molecule that may lie on top of the layer takes almost no room, so one that evaporates slowly can pile up past a layer. A metal complex's saddle is raised as its reactants are, and any other by the mean of its two sides. There are no hydrogen bonds between unlike species, so NH3 and H2O are hindered too much. In 5678 of our rev-vdW-DF2 calculations of a fragment or a saddle in a layer of another, made after this rule was chosen, the mean rise was 0.52 eV, and 0.80 eV by this rule, whose mean error was 0.50 eV (77% of the rises' mean size). 40% of those layers were of O, CO, Cl or F, and 75% on pure metals. A full layer can jam, since a step's products need their whole size in it, which can give a false lack of growth. Growth can be very sensitive to those sizes: making one residue 7% smaller cut one cycle's a hundredfold, and giving fragments that differ only in H their own sizes, in place of one, moved some onsets by over 200 K, in several functionals alike. The model also assumes that H crowds only H, that bare metal atoms crowd only each other, that a co-reactant's own O, N, halogen, Si, B, Al or Zn species crowd only each other (but for O beside a halide or oxide precursor), and that all the rest crowd each other. In DFT's layers those groups do crowd each other. The assumption stands in for a real layer's defects and for reactions on top of it, so the groups' amounts can add up to more than a real face holds. One further run has a single group. Where a layer was calculated in two cells, and its lone fragment binds more strongly in the wider one than in the narrower, that gain is left out, as is any smaller repulsion."}, "checks_against_measurements": ["This model missed our pass mark against published processes (70% of each outcome right, and temperatures within 50 K, better than guessing their median and 75% in order). So did an earlier version, whose cases guided its changes. It ran at its own doses, on flat faces, and is fitted to no case, but wasn't built blind to any. Growth counted, self-limited or not, at any temperature that the paper tried, unless one foreign solid stayed favoured. The figures are rev-vdW-DF2's. Its new cases are too few for a pass. Of 6 processes that grew the metal, it grew it in 3, but all of those are just old cases with one more dose. In 6 that grew an oxide or a nitride, it grew no metal, but nothing else either. For 7 precursors, its temperatures of decomposition were a mean 219 K from the published ones (42% of the absolute temperature; +162 K with its sign), or 120 K (23%; +40 K) if their carbon can become graphite, against 85 K for guessing their median. Many of the published ones are only upper bounds, and one is disputed. On the old cases, which are no test of the changes, it grew the metal in 19 of the 24 that did (RPBE in 4, and rev-vdW-DF2 in 2 if every adsorbate crowds every other), and wrongly in 3 of the 11 that didn't. It was off by 78 K (16%; +58 K) in 18 lowest reported temperatures of growth, against 47 K for guessing, and by 267 K (50%; +255 K) in 8 of decomposition, or 126 K (24%; +37 K) with graphite, against 86 K. Temperatures outside 50 to 650 °C count as those ends, and without graphite 9 of the 15 precursors didn't decompose below 650 °C. Most of the processes that grew the metal burn the ligands of Ru, Rh or Ir, and none confirms the model's growth from a chloride, or of a silicide or an aluminide.", "The model also missed our pass mark on published processes for Co, Cu, Ni, Pt, W and four nitrides, with no silicide or aluminide among them. They were listed beforehand, but the model was then changed after runs on closely related cycles, and a few weren't calculated. In rev-vdW-DF2 it grew the metal in 13 of 15 that did (7 if every adsorbate crowds every other, and 4 in RPBE), though two of those were only a Cu precursor's own decomposition. The count stayed at 13 until more of nitrogen's steps were added, which made it 14, but that came after these results had been seen, so the gain is no test. It grew the metal in just 2 of 12 more that had been set aside as poorer tests. It grew a conducting nitride in 2 of 10 that did, and only from 450 °C. Of 28 that gave an oxide, another nitride or nothing, it wrongly grew the conductor in 11 (4 with that crowding), and nothing in 14. With O₂ or O₃ as the only co-reactant, all 12 processes of Co, Cu, Ni and W really gave oxides, but it gave the metal in 7. It was off by a mean 122 K (23% of the absolute temperature; +89 K with its sign) in 11 lowest reported temperatures of growth, most of all on the nitrides, against 79 K for guessing their median. In 11 temperatures of decomposition, many only bounds and none on Cu or Ni, it was off by 264 K (51%; +264 K), or 135 K (26%; +84 K) with graphite, against 66 K. Those figures count as 650 °C the 2 that didn't grow below that, and the 7 that didn't decompose (1 with graphite).", "Against the tabulated enthalpies of 26 whole reactions of 12 precursors (halides, carbonyls and RuO₄), for each molecule of precursor, the mean absolute error was 1.57 eV (47% of the mean size) in rev-vdW-DF2, 1.59 (47%) in r²SCAN+rVV10, 1.94 (57%) in optB88-vdW and 1.76 (52%) in RPBE. Every one was too far uphill in every method, so the methods' spread doesn't show this error. VASP repeated three of them in all but RPBE, and was a further 0.05 to 0.36 eV uphill (2% to 13% of the error). In rev-vdW-DF2, 93 differences between them of over 0.3 eV (5.1 on average) were 15% off, and 95% had the right sign. So rev-vdW-DF2 missed our pass mark (0.5 eV and 15%). For 3 that burn two precursors' ligands, the mean absolute error was 5.53 eV (8.9% of the mean size) in rev-vdW-DF2, 4.46 (7.1%) in r²SCAN+rVV10, 5.67 (9.1%) in optB88-vdW and 4.88 (7.8%) in RPBE. So rev-vdW-DF2 missed our pass mark (the same).", "Against 15 barriers of small molecules on Ru, Rh, Ir and NiAl, derived from measurements (three are those of functionals that match molecular beams, one of them RPBE), the mean absolute error was 0.41 eV (46% of the mean size) in rev-vdW-DF2, 0.50 (55%) in r²SCAN+rVV10, 0.35 (39%) in optB88-vdW and 0.16 (18%) in RPBE. On average rev-vdW-DF2 put the 7 from the gas 0.56 eV (77%) too low, the 5 splittings on the surface 0.29 eV (31%) too low and the 3 recombinations 0.28 eV (22%) too high. In rev-vdW-DF2, 29 differences between them of over 0.2 eV (0.87 on average) were 58% off, and 86% had the right sign. So rev-vdW-DF2 missed our pass mark (0.2 eV and 25%, with differences under 50% off and 85% right in sign). RPBE met it. Trends between faces are barely tested. No measured case had a halogen, a precursor or a large ligand, or was on Mo or a silicide.", "Against 9 binding energies of H, O and small molecules on Ru, Rh and Ir, derived from measurements, the mean absolute error was 0.33 eV (29% of the mean size) in rev-vdW-DF2, 0.49 (43%) in r²SCAN+rVV10, 0.33 (29%) in optB88-vdW and 0.29 (25%) in RPBE. In rev-vdW-DF2, all of them were too strong. RPBE's error is mostly that of NH₃ and two alkanes, which it binds too weakly or not at all. In rev-vdW-DF2, 7 differences between them of over 0.2 eV (0.61 on average) were 25% off, and 100% had the right sign. So rev-vdW-DF2 missed our pass mark (0.2 eV and 25%, with differences under 50% off and 85% right in sign). Trends between faces are barely tested. No measured case had a halogen, a precursor or a large ligand, or was on Mo or a compound."], "this_network": {"fragments": 77, "steps": {"with a saddle": 100, "with no saddle on their lowest proposed path": 2, "dropped, since a fragment of theirs falls apart by itself": 2}, "layers": 13}, "how_steps_are_given": "Each functional's list is the reaction energy and the barrier (electronic, in eV), and log10 of the rate constant per second at 200, 300 and 400 °C. All are for the bare face, and count from reactants that lie apart, so crowding changes them. A rate is the constant times each reactant's coverage, and a landing's is for one site at its dose's pressure. The bonds and the prefactor are rev-vdW-DF2's, and the prefactor goes with the electronic barrier at 300 °C. The lists of fastest steps rank only scissions, chosen transfers and desorption, and not additions or most other reverse steps, which may be faster.", "cycle": {"simulation": "rev-vdW-DF2's at 450 °C", "outcome": "self-limited growth, off the film's composition, with solid C favoured", "its last cycle's balance for each Co atom, to two figures, without traces but with side reactions, which an endless supply of gas can make huge": "1.5 Co(EtCp)2(g) + 4.7 SiHCl3(g) + 6.3 H2(g) → 0.39 Co2Si(s) + 0.22 Co(s) + 0.51 CoCl2(g) + 0.72 cyclo[C(CHCH3)CHCHCHCH](g) + 0.31 CH3CCH(g) + 4.3 SiCl2(g) + 6.2 C2H4(g) + 0.44 C2H2(g) + 1.8 CH4(g) + 4.5 HCl(g)", "route": "One closed route along that cycle's net flows, for one unit of Co2Si. Others run beside it, so its net reaction needn't be the balance. On balance this route takes up no H2.", "net": {"reaction": "2 Co(EtCp)2(g) + SiHCl3(g) → Co2Si(s) + 11/3 cyclo[C(CHCH3)CHCHCHCH](g) + 7/6 C2H4(g) + 3 HCl(g)", "electronic energy, and free energy at 200, 300 and 400 °C with each gas at 1 bar, in eV": {"rev-vdW-DF2": [4.91, 0.82, 0.07, -0.69], "r²SCAN+rVV10": [6.0, 1.92, 1.16, 0.41], "optB88-vdW": [5.04, 0.95, 0.2, -0.56], "RPBE": [3.77, -0.31, -1.07, -1.82]}, "agreement": "The functionals disagree on the sign at 300 °C, where they differ by up to 2.23 eV, or 357% of its mean size.", "by_other_methods": {"about": "Enthalpy at 298 K, partly from measurement. The gases and the solid's free atoms are in each method, in Gaussians, with rev-vdW-DF2's vibrations. The atoms condense by their elements' measured enthalpies of sublimation (CRC Handbook, 2000), and a compound forms from its elements in rev-vdW-DF2. It has no spin–orbit coupling, whose lowering of a heavy atom would put deposition further downhill. No rate or simulation uses it. Against the tabulated enthalpies of 12 reductions of gaseous halides and oxides by H₂, the mean absolute error was 0.46 eV (20% of the mean size) in ωB97M-V, 0.55 (23%) in ωB97M(2) and 0.35 (15%) in CCSD(T). So ωB97M-V missed our pass mark (0.5 eV and 15%). On the 26 reactions by which the slabs' methods were checked, the mean absolute error was 0.72 eV (21% of the mean size) in ωB97M-V, 0.85 (25%) in ωB97M(2) and 0.32 (9.4%) in CCSD(T). On the 3 that burn ligands, the mean absolute error was 1.68 eV (2.7% of the mean size) in ωB97M-V, 1.68 (2.7%) in ωB97M(2) and 0.32 (2.1%) in CCSD(T) (on the 1 that gave a value). No scored case had Rh or Ir. The double hybrid ωB97M(2) can break down on Ni and Co complexes: it gives 4.0 eV for Ni(CO)4 → Ni + 4 CO, over twice CCSD(T)'s 1.9. No scored case had Co.", "enthalpy_at_25_°C_eV": {"ωB97M-V": 4.13, "ωB97M(2)": 7.55}}}, "doses": [{"dose": "Co(EtCp)2", "sum": "2 Co(EtCp)2(g) → 2 Co* + 11/3 cyclo[C(CHCH3)CHCHCHCH](g) + 1/3 cyclo[CCCHCHCH]* + 2/9 CCC* + 17/6 H2(g)", "steps": [{"step": "Co(EtCp)2(g) → Co(EtCp)2*", "times": "2", "rev-vdW-DF2": [-1.75, 0.0, 3.7, 3.7, 3.6], "r²SCAN+rVV10": [-1.74, 0.0, 3.7, 3.7, 3.6], "optB88-vdW": [-1.89, 0.0, 3.7, 3.7, 3.6], "RPBE": [-0.47, 0.0, 1.4, 0.8, 0.5]}, {"step": "Co(EtCp)2* → Co(cyclo[C(CHCH3)CHCHCHCH])(EtCp)* + H*", "times": "2", "rev-vdW-DF2": [0.11, 0.92, 3.9, 5.4, 6.4], "r²SCAN+rVV10": [-0.15, 0.92, 3.9, 5.4, 6.4], "optB88-vdW": [0.26, 1.03, 2.7, 4.4, 5.6], "RPBE": [1.45, 1.45, -2.8, -0.4, 1.3], "bonds_at_the_saddle": "C–H 1.57 Å", "log10_prefactor": 13.5}, {"step": "Co(cyclo[C(CHCH3)CHCHCHCH])(EtCp)* → Co(EtCp)* + cyclo[C(CHCH3)CHCHCHCH]*", "times": "2", "rev-vdW-DF2": [-1.92, 7.5, 8.6, 9.4], "r²SCAN+rVV10": [-2.1, 0.5, 8.7, 9.6, 10.3], "optB88-vdW": [-1.89, 0.49, 8.8, 9.7, 10.3], "RPBE": [-2.22, 0.46, 9.1, 9.9, 10.5], "bonds_at_the_saddle": "Co–C 2.64 Å", "log10_prefactor": 14.0}, {"step": "Co(EtCp)* → Co(cyclo[C(CHCH3)CHCHCHCH])* + H*", "times": "2", "rev-vdW-DF2": [-0.08, 0.65, 7.5, 8.4, 9.0], "r²SCAN+rVV10": [-0.12, 0.74, 6.6, 7.6, 8.4], "optB88-vdW": [0.07, 0.9, 4.9, 6.2, 7.1], "RPBE": [0.55, 1.19, 1.8, 3.7, 5.0], "bonds_at_the_saddle": "C–H 1.72 Å", "log10_prefactor": 14.1}, {"step": "Co(cyclo[C(CHCH3)CHCHCHCH])* → Co* + cyclo[C(CHCH3)CHCHCHCH]*", "times": "2", "rev-vdW-DF2": [-0.47, 0.65, 7.5, 8.8, 9.6], "r²SCAN+rVV10": [-0.59, 0.72, 6.8, 8.2, 9.1], "optB88-vdW": [-0.43, 0.66, 7.4, 8.7, 9.6], "RPBE": [-0.42, 0.39, 10.3, 11.0, 11.5], "bonds_at_the_saddle": "Co–C 2.73 Å", "log10_prefactor": 14.5}, {"step": "cyclo[C(CHCH3)CHCHCHCH]* → cyclo[C(CCH3)CHCHCHCH]* + H*", "times": "1/3", "rev-vdW-DF2": [0.05, 1.08, 3.7, 5.6, 6.9], "r²SCAN+rVV10": [-0.06, 1.05, 4.1, 5.8, 7.1], "optB88-vdW": [0.06, 1.19, 2.6, 4.6, 6.1], "RPBE": [0.1, 1.15, 3.1, 5.0, 6.4], "bonds_at_the_saddle": "C–H 1.89 Å", "log10_prefactor": 15.1}, {"step": "cyclo[C(CHCH3)CHCHCHCH]* → cyclo[C(CHCH3)CHCHCHCH](g)", "times": "11/3", "rev-vdW-DF2": [2.22, 2.22, -3.1, 0.9, 3.8], "r²SCAN+rVV10": [2.59, 2.59, -7.1, -2.3, 1.0], "optB88-vdW": [2.15, 2.15, -2.3, 1.6, 4.3], "RPBE": [0.53, 0.53, 13.0, 13.1, 13.1], "log10_prefactor": 20.5}, {"step": "cyclo[C(CCH3)CHCHCHCH]* → cyclo[C(CCH2)CHCHCHCH]* + H*", "times": "1/3", "rev-vdW-DF2": [0.59, 0.85, 4.1, 5.5, 6.6], "r²SCAN+rVV10": [0.51, 0.79, 4.7, 6.1, 7.0], "optB88-vdW": [0.68, 0.98, 2.7, 4.4, 5.6], "RPBE": [0.72, 0.97, 2.9, 4.6, 5.7], "bonds_at_the_saddle": "C–H 1.59 Å", "log10_prefactor": 13.0}, {"step": "cyclo[C(CCH2)CHCHCHCH]* → cyclo[C(CCH2)CCHCHCH]* + H*", "times": "1/3", "rev-vdW-DF2": [-0.05, 0.68, 7.6, 8.8, 9.6], "r²SCAN+rVV10": [-0.12, 0.68, 7.6, 8.8, 9.6], "optB88-vdW": [-0.09, 8.4, 9.4, 10.1], "RPBE": [-0.2, 0.48, 9.7, 10.5, 11.1], "bonds_at_the_saddle": "C–H 1.67 Å", "log10_prefactor": 14.8}, {"step": "cyclo[C(CCH2)CCHCHCH]* → cyclo[CCCHCHCH]* + CH2C*", "times": "1/3", "rev-vdW-DF2": [0.45, 1.8, -5.1, -1.8, 0.5], "r²SCAN+rVV10": [0.48, 1.91, -6.2, -2.8, -0.3], "optB88-vdW": [0.24, 1.8, -5.1, -1.8, 0.5], "RPBE": [0.5, 1.78, -4.9, -1.6, 0.6], "bonds_at_the_saddle": "C–C 2.36 Å", "log10_prefactor": 14.0}, {"step": "CH2C* → CHC* + H*", "times": "1/3", "rev-vdW-DF2": [0.41, 1.16, 2.1, 4.0, 5.4], "r²SCAN+rVV10": [0.14, 0.96, 4.3, 5.8, 6.9], "optB88-vdW": [0.56, 1.36, 0.0, 2.3, 3.9], "RPBE": [0.53, 1.21, 1.6, 3.6, 5.1], "bonds_at_the_saddle": "C–H 1.55 Å", "log10_prefactor": 14.3}, {"step": "CHC* → C2* + H*", "times": "1/3", "rev-vdW-DF2": [0.43, 1.29, 0.8, 3.1, 4.6], "r²SCAN+rVV10": [0.31, 1.4, -0.4, 2.0, 3.7], "optB88-vdW": [0.41, 1.31, 0.6, 2.9, 4.5], "RPBE": [0.49, 1.3, 0.7, 2.9, 4.5], "bonds_at_the_saddle": "C–H 1.61 Å", "log10_prefactor": 14.4}, {"step": "C2* → 2 C*", "times": "1/9", "rev-vdW-DF2": [0.64, 1.59, -3.5, -0.6, 1.4], "r²SCAN+rVV10": [0.49, 1.84, -6.2, -2.8, -0.5], "optB88-vdW": [0.66, 1.55, -3.1, -0.3, 1.7], "RPBE": [0.55, 1.69, -4.5, -1.5, 0.7], "bonds_at_the_saddle": "C–C 2.17 Å", "log10_prefactor": 13.3}, {"step": "C2* + C* → CCC*", "times": "2/9", "rev-vdW-DF2": [-0.55, 1.29, -0.4, 2.0, 3.6], "r²SCAN+rVV10": [-0.35, 1.52, -2.9, -0.1, 1.9], "optB88-vdW": [-0.49, 1.3, -0.5, 1.9, 3.5], "RPBE": [-0.46, 1.43, -1.9, 0.8, 2.6], "bonds_at_the_saddle": "C–C 2.22 Å", "log10_prefactor": 13.3}, {"step": "2 H* → H2*", "times": "17/6", "rev-vdW-DF2": [0.13, 0.34, 10.7, 11.4, 11.8], "r²SCAN+rVV10": [0.29, 0.49, 9.2, 10.1, 10.7], "optB88-vdW": [0.09, 0.34, 10.7, 11.4, 11.8], "RPBE": [0.07, 0.31, 11.1, 11.7, 12.1], "bonds_at_the_saddle": "H–H 1.38 Å", "log10_prefactor": 14.4}, {"step": "H2* → H2(g)", "times": "17/6", "rev-vdW-DF2": [0.39, 0.39, 11.3, 11.8, 12.2], "r²SCAN+rVV10": [0.52, 0.52, 9.9, 10.7, 11.2], "optB88-vdW": [0.36, 0.36, 11.6, 12.1, 12.4], "RPBE": [0.22, 0.22, 13.0, 13.1, 13.1], "log10_prefactor": 15.3}]}, {"dose": "SiHCl3", "sum": "4 Co* + SiHCl3(g) → Co2Si(s) + 2 CoCl* + HCl(g)", "steps": [{"step": "SiHCl3(g) → SiHCl3*", "rev-vdW-DF2": [-0.43, 0.0, 4.8, 4.8, 4.8], "r²SCAN+rVV10": [-0.48, 0.0, 4.8, 4.8, 4.8], "optB88-vdW": [-0.53, 0.0, 4.8, 4.8, 4.8], "RPBE": [0.24, 0.24, -1.4, -0.7, -0.2]}, {"step": "SiHCl3* → SiCl3* + H*", "note": "Its lowest proposed path had no saddle. Any further barrier is the height of a pose on that path over the lowest one.", "rev-vdW-DF2": [-0.87, 0.0, 13.0, 13.1, 13.1], "r²SCAN+rVV10": [-1.07, 0.0, 13.0, 13.1, 13.1], "optB88-vdW": [-0.74, 0.0, 13.0, 13.1, 13.1], "RPBE": [-0.56, 0.0, 13.0, 13.1, 13.1], "log10_prefactor": 13.1}, {"step": "SiCl3* → SiCl2* + Cl*", "rev-vdW-DF2": [-0.01, 0.15, 10.9, 11.2, 11.4], "r²SCAN+rVV10": [-0.1, 0.13, 11.2, 11.4, 11.6], "optB88-vdW": [0.0, 0.17, 10.6, 11.0, 11.2], "RPBE": [0.01, 0.17, 10.6, 11.0, 11.2], "bonds_at_the_saddle": "Cl–Si 2.56 Å", "log10_prefactor": 12.5}, {"step": "SiCl2* → SiCl* + Cl*", "rev-vdW-DF2": [-0.48, 0.34, 9.2, 9.9, 10.3], "r²SCAN+rVV10": [-0.7, 0.31, 9.6, 10.1, 10.5], "optB88-vdW": [-0.32, 0.47, 7.9, 8.7, 9.3], "RPBE": [-0.48, 0.35, 9.2, 9.8, 10.2], "bonds_at_the_saddle": "Si–Cl 2.61 Å", "log10_prefactor": 12.8}, {"step": "SiCl* → Cl* + Si*", "rev-vdW-DF2": [0.43, 0.95, 2.8, 4.5, 5.8], "r²SCAN+rVV10": [0.47, 1.23, -0.3, 2.0, 3.6], "optB88-vdW": [0.31, 0.86, 3.8, 5.4, 6.5], "RPBE": [0.6, 1.21, 0.0, 2.2, 3.8], "bonds_at_the_saddle": "Si–Cl 2.77 Å", "log10_prefactor": 12.9}, {"step": "Co* + Cl* → CoCl*", "times": "2", "rev-vdW-DF2": [0.51, 0.56, 6.9, 8.0, 8.7], "r²SCAN+rVV10": [0.54, 0.65, 6.0, 7.2, 8.0], "optB88-vdW": [0.54, 0.54, 7.1, 8.1, 8.8], "RPBE": [0.55, 0.55, 7.2, 8.2, 8.9], "bonds_at_the_saddle": "Co–Cl 2.80 Å", "log10_prefactor": 12.9}, {"step": "Cl* + H* → HCl*", "rev-vdW-DF2": [1.09, 1.17, 1.6, 3.7, 5.1], "r²SCAN+rVV10": [1.31, 1.41, -1.0, 1.5, 3.3], "optB88-vdW": [1.06, 1.15, 1.7, 3.8, 5.2], "RPBE": [0.92, 1.01, 3.2, 5.0, 6.3], "bonds_at_the_saddle": "Cl–H 1.47 Å", "log10_prefactor": 13.9}, {"step": "HCl* → HCl(g)", "rev-vdW-DF2": [0.28, 0.28, 11.7, 12.0, 12.2], "r²SCAN+rVV10": [0.34, 0.34, 10.9, 11.4, 11.7], "optB88-vdW": [0.31, 0.31, 11.3, 11.7, 12.0], "RPBE": [-0.08, 0.0, 13.0, 13.1, 13.1], "log10_prefactor": 14.4}, {"step": "Co* → Co(s)", "times": "2", "reaction_energy_eV": {"rev-vdW-DF2": 1.18, "r²SCAN+rVV10": 1.08, "optB88-vdW": 1.07, "RPBE": 1.26}}, {"step": "2 Co(s) + Si* → Co2Si(s)", "reaction_energy_eV": {"rev-vdW-DF2": -1.32, "r²SCAN+rVV10": -0.97, "optB88-vdW": -1.18, "RPBE": -1.12}}]}, {"dose": "H2", "sum": "2 CoCl* + 1/3 cyclo[CCCHCHCH]* + 2/9 CCC* + 17/6 H2(g) → 2 Co* + 7/6 C2H4(g) + 2 HCl(g)", "steps": [{"step": "cyclo[CCCHCHCH]* → CHCHCCCH*", "times": "1/3", "rev-vdW-DF2": [0.64, 1.93, -5.6, -2.2, 0.2], "r²SCAN+rVV10": [0.66, 1.84, -4.6, -1.4, 0.9], "optB88-vdW": [0.62, 2.11, -7.4, -3.7, -1.1], "RPBE": [0.62, 2.04, -6.7, -3.2, -0.6], "bonds_at_the_saddle": "C–C 2.24 Å", "log10_prefactor": 14.8}, {"step": "CHCHCCCH* → CHCC* + C2H2*", "times": "1/3", "rev-vdW-DF2": [0.16, 1.52, -2.1, 0.7, 2.6], "r²SCAN+rVV10": [-0.2, 1.37, -0.5, 2.0, 3.7], "optB88-vdW": [0.31, 1.66, -3.6, -0.6, 1.5], "RPBE": [0.23, 1.56, -2.6, 0.3, 2.3], "bonds_at_the_saddle": "C–C 2.20 Å", "log10_prefactor": 14.0}, {"step": "H2(g) → H2*", "times": "17/6", "rev-vdW-DF2": [-0.39, 0.0, 5.8, 5.7, 5.7], "r²SCAN+rVV10": [-0.52, 0.0, 5.8, 5.7, 5.7], "optB88-vdW": [-0.36, 0.0, 5.8, 5.7, 5.7], "RPBE": [-0.22, 0.0, 5.7, 5.5, 5.3]}, {"step": "CoCl* → Co* + Cl*", "times": "2", "rev-vdW-DF2": [-0.51, 0.05, 11.8, 11.8, 11.9], "r²SCAN+rVV10": [-0.54, 0.11, 11.1, 11.3, 11.4], "optB88-vdW": [-0.54, 0.0, 12.3, 12.3, 12.3], "RPBE": [-0.55, 0.0, 12.5, 12.5, 12.4], "bonds_at_the_saddle": "Co–Cl 2.80 Å", "log10_prefactor": 12.3}, {"step": "H2* → 2 H*", "times": "17/6", "rev-vdW-DF2": [-0.13, 0.21, 12.0, 12.3, 12.5], "r²SCAN+rVV10": [-0.29, 0.2, 12.2, 12.5, 12.7], "optB88-vdW": [-0.09, 0.25, 11.7, 12.0, 12.3], "RPBE": [-0.07, 0.24, 11.8, 12.1, 12.3], "bonds_at_the_saddle": "H–H 1.38 Å", "log10_prefactor": 14.2}, {"step": "CCC* + H* → CHCC*", "times": "2/9", "rev-vdW-DF2": [-0.86, 0.58, 7.5, 8.5, 9.3], "r²SCAN+rVV10": [-0.82, 0.7, 6.2, 7.5, 8.4], "optB88-vdW": [-0.88, 7.2, 8.3, 9.1], "RPBE": [-0.93, 0.6, 7.2, 8.3, 9.1], "bonds_at_the_saddle": "C–H 1.77 Å", "log10_prefactor": 13.6}, {"step": "CHCC* → C2* + CH*", "times": "5/9", "rev-vdW-DF2": [0.5, 1.64, -4.0, -1.0, 1.1], "r²SCAN+rVV10": [0.31, 1.75, -5.1, -2.0, 0.3], "optB88-vdW": [0.46, 1.6, -3.5, -0.6, 1.4], "RPBE": [0.43, 1.61, -3.6, -0.7, 1.3], "bonds_at_the_saddle": "C–C 2.26 Å", "log10_prefactor": 13.4}, {"step": "C2* + H* → CHC*", "times": "5/9", "rev-vdW-DF2": [-0.43, 0.86, 4.5, 6.0, 7.1], "r²SCAN+rVV10": [-0.31, 1.09, 2.0, 4.0, 5.4], "optB88-vdW": [-0.41, 0.9, 4.0, 5.7, 6.8], "RPBE": [-0.49, 0.81, 5.0, 6.4, 7.5], "bonds_at_the_saddle": "C–H 1.61 Å", "log10_prefactor": 13.6}, {"step": "CHC* + H* → C2H2*", "times": "5/9", "rev-vdW-DF2": [-1.01, 0.82, 4.9, 6.4, 7.4], "r²SCAN+rVV10": [-0.97, 0.94, 3.6, 5.3, 6.4], "optB88-vdW": [-1.03, 0.9, 4.0, 5.6, 6.7], "RPBE": [-1.07, 0.85, 4.6, 6.1, 7.1], "bonds_at_the_saddle": "C–H 1.60 Å", "log10_prefactor": 13.6}, {"step": "C2H2* + H* → CH2CH*", "times": "8/9", "rev-vdW-DF2": [-0.11, 6.6, 7.7, 8.5], "r²SCAN+rVV10": [0.11, 0.74, 5.2, 6.6, 7.6], "optB88-vdW": [-0.18, 0.63, 6.4, 7.6, 8.4], "RPBE": [-0.22, 0.58, 6.9, 8.0, 8.8], "bonds_at_the_saddle": "C–H 1.45 Å", "log10_prefactor": 13.1}, {"step": "CH* + H* → CH2*", "times": "5/18", "rev-vdW-DF2": [-0.41, 0.88, 4.1, 5.7, 6.9], "r²SCAN+rVV10": [-0.22, 1.2, 0.8, 3.0, 4.6], "optB88-vdW": [-0.49, 0.8, 5.0, 6.5, 7.5], "RPBE": [-0.45, 0.85, 4.4, 6.0, 7.1], "bonds_at_the_saddle": "C–H 1.68 Å", "log10_prefactor": 13.5}, {"step": "CH2* + CH* → CH2CH*", "times": "5/18", "rev-vdW-DF2": [0.04, 1.2, 0.1, 2.3, 3.9], "r²SCAN+rVV10": [0.27, 1.44, -2.5, 0.2, 2.1], "optB88-vdW": [0.04, 1.18, 0.2, 2.5, 4.0], "RPBE": [0.04, 1.23, -0.3, 2.0, 3.6], "bonds_at_the_saddle": "C–C 2.06 Å", "log10_prefactor": 12.9}, {"step": "CH2CH* + H* → C2H4*", "times": "7/6", "rev-vdW-DF2": [-0.28, 0.79, 4.6, 6.1, 7.1], "r²SCAN+rVV10": [-0.17, 0.72, 5.4, 6.7, 7.6], "optB88-vdW": [-0.41, 0.9, 3.5, 5.1, 6.3], "RPBE": [-0.44, 0.85, 4.0, 5.5, 6.6], "bonds_at_the_saddle": "C–H 1.46 Å", "log10_prefactor": 13.0}, {"step": "C2H4* → C2H4(g)", "times": "7/6", "rev-vdW-DF2": [1.42, 1.42, 2.6, 5.1, 6.8], "r²SCAN+rVV10": [1.61, 1.61, 0.6, 3.5, 5.4], "optB88-vdW": [1.48, 1.48, 1.9, 4.5, 6.3], "RPBE": [0.85, 0.85, 8.7, 10.1, 11.1], "log10_prefactor": 17.6}, {"step": "Cl* + H* → HCl*", "times": "2", "values": "as above"}, {"step": "HCl* → HCl(g)", "times": "2", "values": "as above"}]}]}, "competing_reactions": {"fastest_steps_of_each_reactant_and_ligand": {"Co(EtCp)2*": [{"step": "Co(EtCp)2* → Co(cyclo[C(CHCH3)CHCHCHCH])(EtCp)* + H*", "values": "as above"}, {"step": "Co(EtCp)2* → Co(EtCp)2(g)", "rev-vdW-DF2": [1.75, 1.75, 1.6, 4.6, 6.7], "r²SCAN+rVV10": [1.74, 1.74, 1.7, 4.7, 6.8], "optB88-vdW": [1.89, 1.89, 0.2, 3.4, 5.7], "RPBE": [0.47, 0.47, 13.0, 13.1, 13.1], "log10_prefactor": 20.0}, {"step": "Co(EtCp)2* + H* → Co(EtCp)* + EtCpH*", "note": "Its top is the highest of several saddles.", "rev-vdW-DF2": [-1.86, 1.65, -3.8, -0.9, 1.1], "r²SCAN+rVV10": [-2.09, 1.51, -2.3, 0.3, 2.2], "optB88-vdW": [-1.77, 1.67, -4.1, -1.1, 0.9], "RPBE": [-0.87, 2.05, -8.1, -4.4, -1.9], "bonds_at_the_saddle": "Co–C 2.01 Å, C–H 2.88 Å", "log10_prefactor": 13.6}], "SiHCl3*": [{"step": "SiHCl3* → SiCl3* + H*", "values": "as above"}, {"step": "SiHCl3* → SiHCl3(g)", "rev-vdW-DF2": [0.43, 0.43, 12.1, 12.7, 13.1], "r²SCAN+rVV10": [0.48, 0.48, 11.6, 12.3, 12.8], "optB88-vdW": [0.53, 0.53, 11.1, 11.9, 12.4], "RPBE": [-0.24, 0.0, 13.0, 13.1, 13.1], "log10_prefactor": 16.5}, {"step": "SiHCl3* → SiHCl2* + Cl*", "rev-vdW-DF2": [-0.89, 0.37, 8.5, 9.1, 9.5], "r²SCAN+rVV10": [-1.13, 0.3, 9.2, 9.7, 10.1], "optB88-vdW": [-0.76, 0.46, 7.5, 8.3, 8.8], "RPBE": [-0.6, 0.67, 5.2, 6.4, 7.2], "bonds_at_the_saddle": "Si–Cl 2.15 Å", "log10_prefactor": 12.3}], "H2*": [{"step": "H2* → 2 H*", "values": "as above"}, {"step": "H2* → H2(g)", "values": "as above"}], "(EtCp)*": [{"step": "(EtCp)* → cyclo[C(CHCH3)CHCHCHCH]* + H*", "rev-vdW-DF2": [-0.24, 0.14, 10.9, 11.0, 11.0], "r²SCAN+rVV10": [-0.39, 0.07, 11.6, 11.5, 11.5], "optB88-vdW": [-0.23, 0.19, 10.4, 10.5, 10.6], "RPBE": [0.2, 0.58, 6.2, 7.0, 7.6], "bonds_at_the_saddle": "C–H 1.54 Å", "log10_prefactor": 12.2}, {"step": "(EtCp)* → CH3CH2CCHCHCHCH*", "rev-vdW-DF2": [0.03, 0.79, 4.5, 5.8, 6.8], "r²SCAN+rVV10": [-0.14, 0.57, 6.8, 7.8, 8.4], "optB88-vdW": [0.09, 0.91, 3.1, 4.7, 5.9], "RPBE": [0.34, 0.97, 2.5, 4.2, 5.4], "bonds_at_the_saddle": "C–C 2.11 Å", "log10_prefactor": 12.8}]}, "the_precursor_alone": {"about": "One dose and purge of the precursor on the clean face at 400 °C, in rev-vdW-DF2's simulation.", "gases_given_off_less_taken_up_per_nm2": {"H2(g)": 6.6, "Co(EtCp)2(g)": -1.2, "cyclo[C(CHCH3)CHCHCHCH](g)": 0.012}, "left_on_each_nm2": {"Si*": 7.0, "Co*": 3.9, "cyclo[CCCHCHCH]*": 1.6, "CCC*": 0.89, "cyclo[C(CCH2)CCHCHCH]*": 0.82, "C2*": 0.17}, "one_of_its_routes": "Co(EtCp)2(g) → Co* + 2 cyclo[C(CCH2)CCHCHCH]* + 4 H2(g)", "steps": [{"step": "Co(EtCp)2(g) → Co(EtCp)2*", "values": "as above"}, {"step": "Co(EtCp)2* → Co(cyclo[C(CHCH3)CHCHCHCH])(EtCp)* + H*", "values": "as above"}, {"step": "Co(cyclo[C(CHCH3)CHCHCHCH])(EtCp)* → Co(EtCp)* + cyclo[C(CHCH3)CHCHCHCH]*", "values": "as above"}, {"step": "Co(EtCp)* → Co* + (EtCp)*", "rev-vdW-DF2": [-0.3, 0.36, 9.8, 10.4, 10.8], "r²SCAN+rVV10": [-0.31, 0.49, 8.4, 9.2, 9.8], "optB88-vdW": [-0.13, 0.48, 8.5, 9.3, 9.9], "RPBE": [-0.07, 0.59, 7.3, 8.3, 9.1], "bonds_at_the_saddle": "Co–C 2.79 Å", "log10_prefactor": 13.5}, {"step": "(EtCp)* → cyclo[C(CHCH3)CHCHCHCH]* + H*", "values": "as above"}, {"step": "cyclo[C(CHCH3)CHCHCHCH]* → cyclo[C(CCH3)CHCHCHCH]* + H*", "times": "2", "values": "as above"}, {"step": "cyclo[C(CCH3)CHCHCHCH]* → cyclo[C(CCH2)CHCHCHCH]* + H*", "times": "2", "values": "as above"}, {"step": "cyclo[C(CCH2)CHCHCHCH]* → cyclo[C(CCH2)CCHCHCH]* + H*", "times": "2", "values": "as above"}, {"step": "2 H* → H2*", "times": "4", "values": "as above"}, {"step": "H2* → H2(g)", "times": "4", "values": "as above"}]}, "by_thermodynamics": {"about": "Each reactant's most favourable overall reaction by itself or with the film, whatever its rate, among the calculated solids and this network's gases, by rev-vdW-DF2's free energy at 300 °C.", "Co(EtCp)2": {"reaction": "15 CoSi2(s) + Co(EtCp)2(g) → 16 CoSi(s) + 14 SiC(s) + 9 H2(g)", "electronic energy, and free energy at 200, 300 and 400 °C with each gas at 1 bar, in eV": {"rev-vdW-DF2": [-6.59, -11.88, -12.59, -13.29], "r²SCAN+rVV10": [-6.33, -11.62, -12.33, -13.03], "optB88-vdW": [-7.06, -12.35, -13.06, -13.76], "RPBE": [-2.45, -7.74, -8.45, -9.15]}, "agreement": "The functionals agree on the sign at 300 °C, where they differ by up to 4.61 eV, or 40% of its mean size."}, "SiHCl3": {"reaction": "SiHCl3(g) → 1/4 Si(s) + 3/4 SiCl4(g) + 1/2 H2(g)", "electronic energy, and free energy at 200, 300 and 400 °C with each gas at 1 bar, in eV": {"rev-vdW-DF2": [-0.01, -0.08, -0.09, -0.1], "r²SCAN+rVV10": [0.0, -0.07, -0.08, -0.09], "optB88-vdW": [0.0, -0.06, -0.07, -0.09], "RPBE": [0.08, 0.01, 0.0, -0.01]}, "agreement": "The functionals disagree on the sign at 300 °C, where they differ by up to 0.09 eV."}, "H2": "none"}, "decomposition_in_the_gas": {"method": "Single points in Gaussian bases in our DFT code, on PBE0-D3(BJ) structures, for the single steps that a search with the learned potential OrbMol-v2 found likeliest. Saddles have transition-state theory's rates, and bonds that break without one a ceiling, from rejoining at every collision. The rates are for 10 Pa of the vapour in 100 Pa of N2, and are forward ones alone, so less is lost where the products rejoin. Surfaces, chains and routes of several steps aren't counted, and can be far faster. Against 5 measured rates of silanes' and aluminium alkyls' eliminations at high pressure, the rates were off by a mean factor of 18.1 in ωB97M-V, 19.8 in PBE0-D3(BJ) and 86.0 in r²SCAN-D4. As free-energy barriers, in ωB97M-V, 8 differences between them of over 0.2 eV (0.68 on average) were 29% off, and 100% had the right sign. So ωB97M-V missed our pass mark (tenfold, with differences under 50% off and 85% right in sign). No transition metal's rate was checked, nor the slowing at low pressure. These rates aren't in the simulation.", "Co(EtCp)2": {"fastest_at_400_°C": "Co(EtCp)2 → Co(cyclo[C(CH2)CHCHCHCH])(EtCp) + CH3", "doubts": ["Some of these results are doubtful; see the notes after them."], "log10 of a ceiling on the calculated channels' forward rate per second at 200, 300 and 400 °C": {"ωB97M-V": [-14.2, -8.6, -4.6], "PBE0-D3(BJ)": [-12.2, -7.0, -3.3], "r²SCAN-D4": [-6.2, -2.0, 0.9], "ωB97M(2)": [-1.8, 1.6, 4.0]}, "notes_on_the_results": {"doubts": ["The energy of Co(EtCp)2 → Co(cyclo[C(CH2)CHCHCHCH])(EtCp) + CH3 by ωB97M(2) lies 40 kJ/mol outside the other functionals' 238 to 310 (all electronic). Either side may be wrong."]}}, "SiHCl3": {"fastest_at_400_°C": "SiHCl3 → SiCl2 + HCl", "log10 of the calculated channels' forward rate per second at 200, 300 and 400 °C": {"ωB97M-V": [-18.0, -12.5, -8.6], "PBE0-D3(BJ)": [-16.2, -11.0, -7.4], "r²SCAN-D4": [-15.6, -10.5, -7.0], "ωB97M(2)": [-18.8, -13.1, -9.2], "CCSD(T)": [-18.4, -12.8, -8.9]}}, "H2": {"fastest_at_400_°C": "H2 → 2 H", "log10 of a ceiling on the calculated channels' forward rate per second at 200, 300 and 400 °C": {"ωB97M-V": [-39.8, -31.6, -25.8], "PBE0-D3(BJ)": [-38.0, -30.1, -24.5], "r²SCAN-D4": [-39.4, -31.3, -25.6], "ωB97M(2)": [-39.8, -31.6, -25.8], "CCSD(T)": [-40.2, -31.9, -26.1]}}}}, "simulated_growth": {"about": "Simulated every 25 °C. Growth is the metal's atoms a nm² in the last cycle, and counts from 0.15. It's unlimited, as in chemical vapour deposition, if it's over 30 or if a dose of the precursor by itself still deposits over a quarter as much after 200 to 1,900 s of it, on the shared steps, which lack any traps or routes that this cycle's add. That deposit may then still be changing, by tenfold or more. What one reactant deposits otherwise is named at about that share, and etching is a net loss of the metal. Such rates assume an endless supply of gas. Self-limited growth needn't be saturated, since the cycle may clear the residues that stop a reactant by itself. A window is where growth is self-limited, the metal's share of the deposit is within 9 at.% of the film's, the precursor doesn't go on depositing with its residues, and no foreign solid is named. One is named only if it's favoured at the end of every dose (in unlimited growth, of the precursor's), among the elements and the incomplete set of compounds, nearly all binary, that were calculated. The face also has to hold over one atom a nm² of each of its foreign elements, even if only in whole ligands, so a solid may be favoured within a window too. Of several, the one that gains most for each of its atoms is named, though another may be more stable. All four functionals put every checked deposition from a halide, a carbonyl or RuO4 too far uphill, by about half of its enthalpy's mean size, so a lack of growth, or etching, may be false even where they agree.", "doubt": "Any metal from the precursor by itself grows at this compound face's rates, though it would soon cover the face, so such growth may be false. The precursor's carbon has no sink in the model's main runs, so any that stays shuts the face, and limits the growth by assumption. A lack of deposition by the precursor alone, or a window's upper end, is therefore no sign that it's stable. In the other limit, if its carbon can also become graphite with no barrier, which may be too easy, the precursor alone first goes on depositing at 400 °C in rev-vdW-DF2. Only bare C atoms and chains become graphite, so any other fragments can jam the face, and delay that by over 100 K. Up to 400 °C the film is etched as CoCl2 in only some functionals (375 to 400 °C in r²SCAN+rVV10; 375 to 400 °C in optB88-vdW; 400 °C in RPBE), so that may be their error.", "rev-vdW-DF2": {"outcomes": {"50 to 200 °C": "no growth of CoSi2", "225 to 250 °C": "no growth of CoSi2, with solid SiC favoured", "275 to 325 °C": "no growth of CoSi2, with solid C favoured", "350 °C": "no growth of CoSi2", "375 to 425 °C": "no growth of CoSi2, with solid C favoured", "450 to 500 °C": "self-limited growth, off the film's composition, with solid C favoured", "525 °C": "self-limited growth, off the film's composition", "550 °C": "no growth of CoSi2", "575 °C": "etching", "600 to 650 °C": "etching; a dose converts or removes nearly all of the main solid within reach, so the amounts may depend on that assumed depth"}, "°C": [100, 150, 200, 250, 300, 350, 400], "Co in a cycle": [0, 0, 0.0074, 0.0085, 0.0061, 0, 0.065], "Si in a cycle": [0, -0.035, 0.0074, 0.0085, 0, 0, 0.031], "Co from the precursor alone, with no sink for its carbon": [0, 0, 0, 0, 0, 0, 0], "Co from the precursor alone, if its residues can form solids, and its carbon graphite, with no barrier": [0, 0, 0, 0, 0.0054, 0.017, 0.19], "still_changing_in_the_last_cycle": "175 and 350 °C", "where_the_film_loses_almost_only_Si,_which_can't_last": "150 °C", "C left in broken ligands by its first dose": [17, 17, 17, 17, 17, 17, 17], "at_400_°C_where_the_cycles_give_no_growth": {"left_on_each_nm2": {"Co*": 5.0, "CoCl*": 4.9, "CHCHCCC*": 2.9, "cyclo[CCCHCHCH]*": 0.47}, "most_limiting_step": "cyclo[C(CHCH3)CHCHCHCH]* → cyclo[C(CHCH3)CHCHCHCH](g), in the dose and purge of Co(EtCp)2. Its barrier on the bare face is 2.22 eV. Made ten times faster both ways, it raises the growth a few cycles later from 0.065 to 0.11, the most of 38 tried that pile up no residue. Over the last 20 of 200 more cycles the mean growth is 0.11 with that haste, and 0.065 without."}}, "r²SCAN+rVV10": {"outcomes": {"50 to 350 °C": "no growth of CoSi2", "375 °C": "etching", "400 °C": "etching, with solid C favoured", "425 to 475 °C": "etching, with solid C favoured; a dose converts or removes nearly all of the main solid within reach, so the amounts may depend on that assumed depth", "500 to 650 °C": "etching; a dose converts or removes nearly all of the main solid within reach, so the amounts may depend on that assumed depth"}, "°C": [100, 150, 200, 250, 300, 350, 400], "Co in a cycle": [0, 0, 0.029, 0.039, 0.036, 0.0058, -0.9], "Si in a cycle": [0, 0, 0.014, 0.012, 0.037, 0.0059, -1.8], "Co from the precursor alone, with no sink for its carbon": [0, 0, 0, 0, 0, 0, 0], "Co from the precursor alone, if its residues can form solids, and its carbon graphite, with no barrier": [0, 0, 0, 0, 0, 0.036, 0.63], "still_changing_in_the_last_cycle": "200 and 325 to 350 °C", "C left in broken ligands by its first dose": [17, 17, 17, 17, 17, 17, 17], "at_350_°C_where_the_cycles_give_no_growth": {"left_on_each_nm2": {"Co*": 4.9, "CHCHCCC*": 3.5, "Si*": 0.22, "SiCl*": 0.14}, "most_limiting_step": "None was found within a few cycles, but making CHC* + H* → C2H2* ten times faster both ways helps later. Over the last 20 of 200 more cycles the mean growth is 0.013 with that haste, and 0.004 without. No other step was followed so long."}}, "optB88-vdW": {"outcomes": {"50 to 125 °C": "no growth of CoSi2", "150 to 250 °C": "no growth of CoSi2, with solid SiC favoured", "275 to 350 °C": "no growth of CoSi2, with solid C favoured", "375 to 475 °C": "etching, with solid C favoured", "500 °C": "etching, with solid C favoured; a dose converts or removes nearly all of the main solid within reach, so the amounts may depend on that assumed depth", "525 to 650 °C": "etching; a dose converts or removes nearly all of the main solid within reach, so the amounts may depend on that assumed depth; the precursor by itself deposits more if its residues can form Co3C (which is unstable to its elements at 300 °C, and so stands for an impure film)"}, "°C": [100, 150, 200, 250, 300, 350, 400], "Co in a cycle": [0, 0.0058, 0.011, 0.018, 0.036, -0.068, -0.34], "Si in a cycle": [-0.011, 0.0058, 0.011, 0.018, 0.019, -0.14, -0.69], "Co from the precursor alone, with no sink for its carbon": [0, 0, 0, 0, 0, 0.014, 0], "Co from the precursor alone, if its residues can form solids, and its carbon graphite, with no barrier": [0, 0, 0, 0, 0.022, 0.026, 0.11], "still_changing_in_the_last_cycle": "125 and 325 °C", "where_the_film_loses_almost_only_Si,_which_can't_last": "100 °C", "C left in broken ligands by its first dose": [17, 17, 17, 17, 17, 17, 17], "at_350_°C_where_the_cycles_give_no_growth": {"left_on_each_nm2": {"Co*": 5.0, "CoCl*": 4.8, "cyclo[CCCHCHCH]*": 3.1, "CHCHCCC*": 0.57}}}, "RPBE": {"outcomes": {"50 to 375 °C": "no growth of CoSi2", "400 to 450 °C": "etching", "475 to 650 °C": "etching; a dose converts or removes nearly all of the main solid within reach, so the amounts may depend on that assumed depth"}, "°C": [100, 150, 200, 250, 300, 350, 400], "Co in a cycle": [0, -0.0073, -0.007, 0, -0.0068, -0.044, -0.2], "Si in a cycle": [0, -0.017, -0.014, 0, -0.014, -0.088, -0.39], "Co from the precursor alone, with no sink for its carbon": [0, 0, 0, 0, 0, 0, "etches all within reach"], "Co from the precursor alone, if its residues can form solids, and its carbon graphite, with no barrier": [0, 0, 0, 0, 0, 0, 0], "still_changing_in_the_last_cycle": "75 and 200 to 225 °C", "where_the_film_loses_almost_only_Si,_which_can't_last": "175 °C", "C left in broken ligands by its first dose": [0, 0, 0, 0, 0, 0, 0], "at_375_°C_where_the_cycles_give_no_growth": {"left_on_each_nm2": {"Co*": 5.0, "CoCl*": 4.7}}}, "rev-vdW-DF2, if every adsorbate crowds every other": {"50 to 100 °C": "no growth of CoSi2", "125 °C": "no growth of CoSi2, with solid C favoured", "150 °C": "no growth of CoSi2, with solid SiC favoured", "175 to 650 °C": "no growth of CoSi2"}, "rev-vdW-DF2, if a metal atom can join or leave the film with one halogen, as at a kink": {"50 to 200 °C": "no growth of CoSi2", "225 to 250 °C": "no growth of CoSi2, with solid SiC favoured", "275 to 325 °C": "no growth of CoSi2, with solid C favoured", "350 °C": "no growth of CoSi2", "375 to 425 °C": "no growth of CoSi2, with solid C favoured", "450 to 500 °C": "self-limited growth, off the film's composition, with solid C favoured", "525 °C": "self-limited growth, off the film's composition", "550 °C": "no growth of CoSi2", "575 °C": "etching", "600 to 650 °C": "etching; a dose converts or removes nearly all of the main solid within reach, so the amounts may depend on that assumed depth"}}, "one_simulated_cycle": {"about": "Cycle 100 of rev-vdW-DF2's simulation at 450 °C, on each nm². Only the largest amounts are given.", "doses": [{"dose": "Co(EtCp)2", "gases_given_off_less_taken_up": {"H2(g)": 2.1, "Co(EtCp)2(g)": -0.42, "cyclo[C(CHCH3)CHCHCHCH](g)": 0.2}, "left_after_its_purge": {"Co*": 5.0, "CoCl*": 4.5, "CHCHCCC*": 2.8, "cyclo[CCCHCHCH]*": 0.49, "CCC*": 0.46}, "change_in_solids": {"Co(s)": 0.42}}, {"dose": "SiHCl3", "gases_given_off_less_taken_up": {"SiHCl3(g)": -1.3, "SiCl2(g)": 1.2, "HCl(g)": 0.73, "H2(g)": 0.34, "CoCl2(g)": 0.14}, "left_after_its_purge": {"Co*": 5.0, "CoCl*": 5.0, "CHCHCCC*": 2.9, "CCC*": 0.46, "cyclo[CCCHCHCH]*": 0.39}, "change_in_solids": {"Co(s)": -0.86, "Co2Si(s)": 0.11}}, {"dose": "H2", "gases_given_off_less_taken_up": {"H2(g)": -4.2, "C2H4(g)": 1.7, "HCl(g)": 0.52, "CH4(g)": 0.49, "C2H2(g)": 0.12, "CH3CCH(g)": 0.085, "CH3CHCH2(g)": 0.012}, "left_after_its_purge": {"Co*": 5.0, "CoCl*": 4.5, "CHCHCCC*": 2.5, "cyclo[CCCHCHCH]*": 0.06}, "change_in_solids": {"Co(s)": 0.5}}]}, "simulated_window_up_to_400_°C": {"rev-vdW-DF2": "none", "r²SCAN+rVV10": "none", "optB88-vdW": "none", "RPBE": "none", "agreement": "No functional has one.", "rev-vdW-DF2, if every adsorbate crowds every other": "none", "rev-vdW-DF2, if a metal atom can join or leave the film with one halogen, as at a kink": "none"}}